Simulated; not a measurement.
{"formula": "NbMnRuGe", "space_group": "F-43m", "property": "relaxed structure and formation energy", "method": {"name": "r²SCAN", "program": "dft", "known_error": "On alloys and other crystals with few anions or none in our tests, it missed measured formation enthalpies by 0.05 eV per atom and volumes by 1.5% on average. Its competing phases and elements may have used any of our builds. Put on one zero, their energies agreed within 0.13 meV per atom in nine of ten, but about one magnetic run in fifty ended in another state."}, "notes": ["A learned potential took the relaxation's first steps, and DFT finished it. No distortion of lower symmetry was looked for, except any that an order of spins or orbitals brings, so the crystal may be unstable against one.", "The hull is built from a list of measured and predicted phases of these elements, in the same method. Most of those were relaxed by a learned potential and then loosely by DFT, which in a few left the potential's cell as it was.", "In our tests the cohesive energies of 22 transition metals missed by 0.4 eV per atom on average, and a compound carries its elements' errors in proportion.", "The states at the Fermi level are averaged over about 0.1 eV.", "Our list of phases has no other structure of this formula, so none was compared."], "structure": {"cell": {"a": 6.043}, "sites": [["Nb", "4a", 0, 0, 0], ["Mn", "4c", 0.25, 0.25, 0.25], ["Ru", "4d", 0.75, 0.75, 0.75], ["Ge", "4b", 0.5, 0.5, 0.5]], "relaxed_in": "r²SCAN", "before_relaxation": {"source": "a calculated one from the Open Quantum Materials Database", "space_group": "F-43m", "cell": {"a": 6.087}, "sites": [["Nb", "4a", 0, 0, 0], ["Mn", "4c", 0.25, 0.25, 0.25], ["Ru", "4d", 0.75, 0.75, 0.75], ["Ge", "4b", 0.5, 0.5, 0.5]]}}, "values": {"formation_energy_eV_per_atom": -0.245, "energy_above_hull_meV_per_atom": 156, "cohesive_energy_eV_per_atom": 5.2, "band_gap_eV": 0.0, "states_at_fermi_level_per_eV_per_atom": 0.05, "unenhanced_sommerfeld_coefficient_mJ_per_K2_per_mol_of_atoms": 0.12, "density_g_per_cm3": 9.68, "volume_Å3_per_atom": 13.79, "magnetic_order": "none", "dimensions_of_bonding": 3, "is_polar": false, "nearest_neighbours_Å": {"Mn–Ge": 2.62, "Nb–Mn": 2.62, "Nb–Ru": 2.62}, "neighbours": {"Nb": "4 Mn at 2.62 Å, 4 Ru at 2.62 Å and 6 Ge at 3.02 Å", "Mn": "4 Ge at 2.62 Å, 4 Nb at 2.62 Å and 6 Ru at 3.02 Å", "Ru": "4 Nb at 2.62 Å, 4 Ge at 2.62 Å and 6 Mn at 3.02 Å", "Ge": "4 Mn at 2.62 Å, 4 Ru at 2.62 Å and 6 Nb at 3.02 Å"}, "lowest_mixture_of_other_formulas": [{"formula": "NbMnGe", "space_group": "P-62m", "share_of_atoms": 0.477, "formation_energy_eV_per_atom": -0.433, "structure_is_from": "the Materials Project"}, {"formula": "Ru2MnGe", "space_group": "Fm-3m", "share_of_atoms": 0.182, "formation_energy_eV_per_atom": -0.352, "structure_is_from": "the Materials Project"}, {"formula": "NbMnRu2", "space_group": "Fm-3m", "share_of_atoms": 0.182, "formation_energy_eV_per_atom": -0.312, "structure_is_from": "the Materials Project"}, {"formula": "Nb2Ru3Ge2", "space_group": "R3m", "share_of_atoms": 0.159, "formation_energy_eV_per_atom": -0.464, "structure_is_from": "OQMD"}], "energy_above_that_mixture_meV_per_atom": 156}, "notes_on_the_results": {"notes": ["The formation energy is relative to bcc Nb, antiferromagnetic δ-Mn (lower in r²SCAN than its usual form), hcp Ru and diamond Ge.", "This is the lowest state found from five collinear starts. With the two compared states relaxed and with the full k-points, the best magnetic state is antiferromagnetic, with moments of up to 3.3 μB, and lies 87 meV per Mn higher.", "It has no gap, as the valence and conduction bands overlap, by at least 0.24 eV."]}, "run_times": {"relaxation_and_ground_state": ["The learned potential PET-OMat, first guess at the structure, which DFT may not use (4 atoms): 6 s on 4 vCPUs (AMD EPYC).", "r²SCAN single point, 7 runs: from 6 s (4 atoms, 8×8×8 k-mesh, light settings) to 38 s (8 atoms, 720 k-points, spin-polarised) on 4 vCPUs (AMD EPYC), summing to 1.7 min.", "r²SCAN relaxation, 2 runs (4 atoms, 4 steps): 8 s (9×9×9 k-mesh) and 21 s (16×16×16 k-mesh) on 4 vCPUs (AMD EPYC).", "r²SCAN relaxation (8 atoms, 294 k-points, spin-polarised, 8 steps): 17 s on 16 vCPUs (AMD EPYC).", "r²SCAN single point (4 atoms, 8×8×8 k-mesh, spin-polarised, light settings): 10 s on 4 vCPUs (AMD EPYC).", "r²SCAN single point with band energies, 3 runs (4 atoms, 9×9×9 k-mesh): from 6 s (bands at 5 k-points) to 12 s (bands at 413 k-points) on 4 vCPUs (AMD EPYC), summing to 29 s.", "Together these used 16 vCPU-minutes."]}}